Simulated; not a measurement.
{"formula": "La2CuZnAs2O2", "space_group": "P-4m2", "property": "optical response and colour of a metal", "method": {"name": "r²SCAN", "program": "dft", "known_error": "In our tests on 21 metals, its reflectance near 633 nm missed the measured one by 4 percentage points in the median, but by 19 to 28 in copper, TiN and AuAl₂, and in an earlier test by 38 in VN."}, "notes": ["The spectrum is that of independent particles, without local fields or spin–orbit coupling. The free electrons' damping isn't calculated, but taken as 0.1 eV. The transitions between bands are smeared by 0.1 eV, and their lifetimes, which would smooth peaks and dips, are left out.", "A reflectance is a flat surface's at normal incidence, and the colour is that of its mirror reflection in daylight. They and ε are means over polarisations. The film is free-standing and has that mean ε, and the sunlight is AM1.5G. The sphere is far smaller than the wavelength, and a value for a range is a mean over photon energy.", "r²SCAN misplaces the f levels of La, so the transitions from or to them are unreliable.", "The lowest plasmon is taken as the first energy at which ε₁ rises through zero with an ε₂ under 2, or under 5 if that zero is sharp. The strongest peak of energy loss can lie far higher.", "The remaining notes are on the crystal's structure and ground state.", "r²SCAN binds monovalent Cu in oxides too weakly against divalent Cu and the metal, by about 0.1 eV for each Cu atom in our test against measurement. So it makes Cu₂O unstable against CuO and Cu, though the real one is stable."], "structure": {"cell": {"a": 4.04, "c": 9.112}, "sites": [["La", "2g", 0, 0.5, 0.364], ["Cu", "1a", 0, 0, 0], ["Zn", "1b", 0.5, 0.5, 0], ["As", "2g", 0, 0.5, 0.8365], ["O", "1c", 0.5, 0.5, 0.5], ["O", "1d", 0, 0, 0.5]], "relaxed_in": "r²SCAN", "starting_structure": "a calculated one from the Open Quantum Materials Database"}, "values": {"unscreened_plasma_energy_of_free_electrons_eV": 2.63, "least_unscreened_plasma_energy_over_polarisations_eV": 1.11, "polarisation_of_plasmon_and_onset": "across c", "lowest_plasmon_eV": 1.37, "interband_onset_eV": null, "width_of_clear_window_above_plasmon_eV": 0.94, "reflectance_percent": {"450 nm": 30, "550 nm": 26, "633 nm": 21, "650 nm": 20}, "permittivity_at_633_nm": {"ε1": 7.2, "ε2": 0.83}, "interband_ε2": {"0.5 eV": 16, "0.75 eV": 5.9, "1 eV": 3.9, "1.25 eV": 0.83, "1.5 eV": 0.56, "2 eV": 0.76, "3 eV": 4.1, "5 eV": 7.1}, "colour_CIELAB": {"L*": 57, "a*": -1, "b*": -8, "C*": 8}, "sunlight_absorbed_by_an_opaque_piece_percent": 67, "daylight_through_a_10_nm_film_percent": 74, "width_of_hyperbolic_range_eV": 0.66, "absorption_of_a_small_sphere_in_water_um2_per_um3": {"400 to 700 nm": 2.4, "700 to 1350 nm": 12}, "mean_interband_ε2_from_800_to_2500_nm": 4.3}, "ground_state": {"method": "r²SCAN", "program": "dft", "energy_above_hull_meV_per_atom": 11, "magnetic_order": "none"}, "notes_on_the_results": {"notes": ["The free electrons' plasma energy is 2.63 eV (3.1 across c and 1.1 along c). The plasmon is given for light polarised across c, where the crystal conducts best. With the transitions between bands, the lowest plasmon lies at 1.37 eV, where that polarisation's ε₁ rises through zero and ε₂, with the free electrons' part, is 0.47. By axis, the lowest plasmons are: 1.37 eV across c and none under 8 eV (a zero at 0.49 eV is too damped) along c.", "Up to 8 eV, the mean ε₂ of the transitions between bands has local peaks of 16 at 3.6 eV and 8.6 at 5.8 eV. For light polarised across c, the ε₂ of the transitions between bands is already over 1 at 0.3 eV, the lowest energy that is looked at, so no onset is given. But it falls under 1 higher up. Counting only energies below 5 eV, it stays there longest from 1.20 eV, and that stretch ends at 2.32 eV. It stays under 1 from the plasmon up to 2.32 eV, which is a clear window of 0.94 eV.", "At 633 nm, depending on the polarisation, it reflects 18% across c and 27% along c, a contrast of 9 points.", "Between 0.5 and 5 eV, a small sphere of it in water absorbs with its most prominent peak at 1.22 eV, where its cross-section for each volume is 65 μm² per μm³ and ε is −3.3 + 1.3i for the polarisation that absorbs most. The sphere's plasmon needs ε₁ near −3.5 and a small ε₂.", "From 0.68 eV to 1.34 eV the crystal is hyperbolic: ε₁ is negative for one polarisation and positive for another, and in both larger in size than ε₂. The loss matters least at 1.24 eV, where ε is −2.8 + 1.1i across c and 7.7 + 1.5i along c. Its lower end is set by the positive ε₁, and just beyond it ε is 3.8 + 4.0i along c. Its upper end is set by the negative ε₁, and just beyond it ε is −0.43 + 0.52i across c."]}, "run_times": {"this_property": ["r²SCAN single point with independent-particle optics (8 atoms, 384 k-points, 68 empty bands): 31 min on 4 vCPUs (AMD EPYC)."]}}